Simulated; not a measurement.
{"formula": "Ge2SiS4", "space_group": "P2_1/c", "property": "point defect", "of": {"defect": "interstitial S"}, "method": {"name": "r²SCAN+rVV10 supercell at one k-point, searched from several starting structures in PBEsol, corrected for its size, and set against HSE06's band edges", "program": "VASP 6.6.1, with our DFT code for the band edges and the permittivity, and pydefect 0.10.1 for the correction"}, "notes": ["Charges from +2 to −2 were calculated, in a supercell of 56 atoms whose images lie 10.9 Å apart. There, at one mean-value k-point, away from Γ, VASP relaxed 16 defect structures with PBEsol, and then, with r²SCAN+rVV10, the best at each charge that the defect held. A relaxation stops, often at its first step in the second functional, once it is predicted to gain under 4 meV more in the first or 8 meV in the second, and that gain is counted. One that runs out of steps may have up to 50 meV left. The size correction (after Kumagai and Oba) uses a static permittivity of 11.1 to 12.5 by axis.", "The remaining notes are on the crystal's structure and ground state.", "The gap in r²SCAN+rVV10 is typically 20 to 30% too narrow, by our tests."], "caution": "Some of these results are doubtful; see the notes after them.", "structure": {"cell": {"a": 8.015, "b": 8.38, "c": 10.923, "beta": 117.37}, "sites": [["Ge", "4e", 0.0347, 0.1679, 0.2803], ["Ge", "4e", 0.4754, 0.747, 0.9026], ["Si", "4e", 0.1997, 0.7179, 0.5298], ["S", "4e", 0.0659, 0.1902, 0.6043], ["S", "4e", 0.1939, 0.6237, 0.7101], ["S", "4e", 0.2487, 0.5411, 0.4064], ["S", "4e", 0.4319, 0.6296, 0.0857]], "relaxed_in": "r²SCAN+rVV10", "starting_structure": "a guess, made by putting other elements into another crystal's structure, and relaxing or resizing it with learned potentials"}, "values": {"host_band_gap_eV": 3.04, "stable_charges": [2, 0, -2], "further_charges_may_be_stable": true, "transition_levels": [{"charges": "+2/0", "above_valence_band_eV": 0.3, "below_conduction_band_eV": 2.74}, {"charges": "0/-2", "above_valence_band_eV": 1.96, "below_conduction_band_eV": 1.09}], "formation_energy_with_fermi_level_at_valence_band_top_eV": {"+2": 0.56, "+1": 0.94, "0": 1.16, "-2": 5.08}, "formation_energy_with_fermi_level_in_mid_gap_eV": 1.16, "growth_for_these_energies": {"favours_the_defect": "most", "chemical_potentials_from_elements_at_0_K_eV": {"S": -0.6}, "in_equilibrium_with": ["the phases into which the crystal would decompose, in its place", "elemental Ge", "solid GeS₂ from the Materials Project"]}, "capture_of_a_carrier": {"charge_before": 2, "captures": "electron", "zero_phonon_line_eV": 2.66, "relaxation_energy_eV": 1.47, "mean_phonon_energy_meV": 21, "huang_rhys_factor": 69.2, "classical_barrier_to_nonradiative_capture_eV": 0.24, "emission_peak_if_radiative_eV": 1.19, "emission_width_at_300_K_eV": 0.67}}, "ground_state": {"method": "r²SCAN+rVV10", "program": "our DFT code", "energy_above_hull_meV_per_atom": 56, "magnetic_order": "none"}, "notes_on_the_results": {"notes": ["Aligned by the mean electrostatic potential, HSE06's valence-band top lies 0.28 eV below r²SCAN+rVV10's, and its conduction-band bottom 0.27 eV above r²SCAN+rVV10's, whose gap is 2.49 eV with the supercell's settings. Unless it is said below, a deep level stays put while those edges move, so its depth changes by that edge's shift.", "The level (+2/0) takes more than one electron at once, but there the charge +1 lies 0.08 eV higher, so near that a negative U isn't shown. The level (0/−2) takes more than one electron at once (negative U), and there the charge −1 lies 0.51 eV higher with its hole self-trapped (and its self-interaction taken out).", "At a charge of −2, it has 1 Si at 2.28 Å and 2 Ge at 2.45 Å, and 2 Ge atoms have moved 0.9 to 1.0 Å off their sites. At a charge of 0, it has 1 S at 2.06 Å and 1 Ge at 2.38 Å, and one Ge atom has moved 0.8 Å away from it. At a charge of +2, it has 2 S at 2.05 to 2.10 Å, and 2 Ge atoms have moved 0.9 to 1.0 Å away from it.", "These energies put the crystal 56 meV per atom above its competing phases of other formulas, so it is taken as level with them, which narrows the chemical potentials' range or fixes them. From its element at 0 K, whatever else that would form, it costs 0.60 eV less.", "At a charge of +2 the defect can capture an electron from the conduction-band bottom, which frees 2.66 eV. The atoms then move, by 11.2 amu^½ Å in mass-weighted distance, and give 1.47 eV to phonons, so the emission peaks at 1.19 eV. Of that relaxation, 0.16 eV is the correction for the cell's size, mostly for the ions' polarisation beyond it. The motion and its forces are only those within the cell. By the forces that set off that motion, the phonons' mean energy is 21 meV, and so the Huang–Rhys factor is 69. That makes the band 0.42 eV wide at half its height in the cold, and 0.67 eV at 300 K. The two states' parabolas cross 0.24 eV up, which is the classical barrier to capture without light. Any error in HSE06's gap passes into these energies. This capture is at the level (+2/+1), 0.38 eV above the valence-band top and 2.66 eV below the conduction-band bottom. That isn't among the levels above, since the state at a charge of +1 misses being stable by 0.08 eV where it comes nearest. In that state, with one unpaired electron and 53% of the atoms' spin on two S, it has 1 S at 2.00 Å and 1 Ge at 2.44 Å, and one Ge atom has moved 1.0 Å away from it. Stiff modes rule the phonons' mean energy, so the Huang–Rhys factor is a lower bound. The electron is taken from its band's edge, though by this method it first traps itself in this crystal, by 0.52 eV, which would lower the zero-phonon line by as much. In our tests in GaN, this method's emission peaks were 0.15 to 0.9 eV too low.", "With the Fermi level at the valence-band top, the formation energy is 3.63 eV at a charge of −1. By these runs that charge is never stable.", "With the Fermi level less than 0.51 eV below the conduction-band bottom its energy is below zero, so it would form until it had pushed the Fermi level back. No growth is in equilibrium with so unstable a crystal. Its own atoms' chemical potentials are on average 0.06 eV higher than those that are used, and one element's may be many times that, which would shift the formation energies, but not the levels.", "Each charge's spin was chosen at a k-point that splits degenerate levels, and in PBEsol unless another came close there, so a higher one may be the true one. Only its likeliest places were calculated, so a lower one may have been missed. Only the nearest neighbours are listed, so longer bonds may be left out. HSE06 often makes so wide a gap too narrow, by a few tenths of an eV or, in the widest, by over 2 eV, so levels may lie further from one edge or both than is given, and one just inside the true gap may be missed. The edges' error also passes into the formation energies of charged states, and of those with a shallow or localised carrier."], "on_the_method": {"known_error": "This sort of defect wasn't checked systematically, but donors' levels deeper than 0.1 eV were 0.4 eV from measured ones on average, and anion vacancies' 0.6 eV; formation energies were 0.5 eV off for Schottky and Frenkel pairs, nearly all in halides, and a like calculation of neutral oxygen vacancies was 0.8 eV off."}}, "run_times": {"this_property": ["Our DFT code, r²SCAN single point (28 atoms, 16 k-points): 12 s on 4 vCPUs (AMD EPYC).", "Our DFT code, r²SCAN single point (28 atoms, 60 k-points): 12 s on 16 vCPUs (AMD EPYC).", "Our DFT code, r²SCAN single point with band energies, 3 runs (28 atoms, 16 k-points): from 14 s (bands at 34 k-points) to 20 s (bands at 50 k-points) on 16 vCPUs (AMD EPYC), summing to 51 s.", "Our DFT code, HSE06 single point with band energies (28 atoms, 20 k-points, bands at 3 k-points): 3.9 min on 32 vCPUs (AMD EPYC).", "Our DFT code, r²SCAN single point with band energies (28 atoms, 30 k-points, bands at 4 k-points): 8 s on 16 vCPUs (AMD EPYC).", "Our DFT code, r²SCAN DFPT Γ-point phonons, permittivity and Born charges with their ground state (28 atoms, 24 k-points, further k-points of its own for the field's response): 1.9 min on 16 vCPUs (AMD EPYC).", "pydefect, finite-size charge corrections, 26 runs: 2 to 4 s each on 4 vCPUs (AMD EPYC), summing to 58 s.", "Its runs, timed or not, include those on the perfect crystal, and any on an element, but not those behind its hull of competing phases."]}}